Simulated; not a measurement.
{"formula": "Ca2LaNbO6", "space_group": "Pc", "property": "point defect", "of": {"defect": "Ti on Nb's site"}, "method": {"name": "HSE06 supercell at one k-point, with the atoms held where r²SCAN left them after a search in PBEsol, and corrected for its size", "program": "VASP 6.6.1, with our DFT code for the band gap and the permittivities, and pydefect 0.10.1 for the correction", "known_error": "Only two deep acceptors' levels were checked, which were 0.06 and 0.13 eV deeper than measured; it binds localised holes less deeply than our study in r²SCAN, by up to 2 eV in the widest gaps."}, "notes": ["Charges from +1 to −1 were calculated, in a supercell of 80 atoms whose images lie 11.3 Å apart. There, at one mean-value k-point, away from Γ, VASP relaxed nine defect structures with PBEsol, and then, with r²SCAN, the best at each charge that the defect held. A relaxation stops, often at its first step in the second functional, once it is predicted to gain under 4 meV more in the first or 8 meV in the second, and that gain is counted. One that runs out of steps may have up to 50 meV left. The size correction (after Kumagai and Oba) uses a static permittivity of 25 to 46 by axis.", "VASP then ran HSE06 on four of the defect's structures and on the perfect cell, with the atoms held. Those are the states that were stable in r²SCAN or might become so, with any other spin that lay lowest in PBEsol but that neither of the two could hold, and the hybrid hasn't tested any other charge. The valence-band top is the perfect cell's highest level, moved by r²SCAN's step from its k-point to the true top, and the gap of 5.1 eV is HSE06's by our DFT code.", "Where Ti has a partly filled d or f shell, its levels are less sure, since its structures and spins come from semilocal functionals, and a hybrid too can misplace such a shell.", "This Ti has no valence electron left to give once the defect's charge is −1, so at +1 the further holes are on the host's atoms. Only the nearest neighbours are listed, so longer bonds may be left out.", "In such a compound of Nb, HSE06's gap may be too wide as well as too narrow, and the levels' depths err with it.", "The remaining notes are on the crystal's structure and ground state.", "In a wide-gap oxide of Ti, V, Nb, Ta, Mo or W, the gap in r²SCAN is typically 0 to 15% below the measured edge of absorption, by our tests."], "caution": "Some of these results are doubtful; see the notes after them.", "structure": {"cell": {"a": 5.658, "b": 5.903, "c": 9.924, "beta": 124.66}, "sites": [["Ca", "2a", 0, 0.1942, 0], ["Ca", "2a", 0.2284, 0.2478, 0.7461], ["La", "2a", 0.461, 0.3036, 0.4913], ["Nb", "2a", 0.7265, 0.2474, 0.2437], ["O", "2a", 0.0674, 0.0676, 0.2998], ["O", "2a", 0.3893, 0.4273, 0.1934], ["O", "2a", 0.4823, 0.0314, 0.6762], ["O", "2a", 0.617, 0.2978, 0.0165], ["O", "2a", 0.8454, 0.1949, 0.4751], ["O", "2a", 0.9694, 0.4706, 0.8139]], "relaxed_in": "r²SCAN", "starting_structure": "a guess, made by putting other elements into another crystal's structure, and relaxing or resizing it with learned potentials"}, "values": {"host_band_gap_eV": 5.1, "stable_charges": [1, -1], "transition_levels": [{"charges": "+1/-1", "above_valence_band_eV": 1.12, "below_conduction_band_eV": 3.98}]}, "ground_state": {"method": "r²SCAN", "program": "our DFT code", "energy_above_hull_meV_per_atom": 0, "magnetic_order": "none"}, "notes_on_the_results": {"notes": ["As the Fermi level rises through the gap, the defect's charge goes from +1 to −1. (+1/−1) lies 1.12 eV above the valence-band top and 3.98 eV below the conduction-band bottom. It takes more than one electron at once (negative U), and there the charge 0 lies 0.19 eV higher.", "Counting from the valence-band top, the study from r²SCAN's energies, in the same gap, has (+1/0) unsettled at 0.82 eV; (0/−1) at 1.18 eV. That study's energy at a charge of 0 isn't plain r²SCAN's, whose self-interaction tends to spread a carrier. The trapped hole's energy is taken from its orbital, as calculated in the same structure without that carrier.", "At a charge of −1, it has 6 O at 1.96 to 2.03 Å, where Nb had 6 O at 1.98 to 2.02 Å. At a charge of +1, it has 6 O at 1.83 to 2.09 Å, where Nb had 6 O at 1.98 to 2.02 Å, and lies 0.3 Å off the site, and 2 O atoms have moved 0.7 to 0.8 Å off their sites, and two O have formed a bond of 1.52 Å.", "With self-interaction taken out, the study in r²SCAN traps a hole 1.18 eV from the valence-band top, at a charge of 0. Methods can differ by half an eV or more on such a carrier, even on one structure."]}, "run_times": {"this_property": ["Our DFT code, r²SCAN single point (20 atoms, 36 k-points): 14 s on 4 vCPUs (AMD EPYC).", "Our DFT code, HSE06 single point with band energies (20 atoms, 24 k-points, bands at 3 k-points): 99 s on 16 vCPUs (AMD EPYC).", "Our DFT code, r²SCAN single point with band energies (20 atoms, 80 k-points, bands at 4 k-points): 27 s on 4 vCPUs (AMD EPYC).", "Our DFT code, r²SCAN DFPT Γ-point phonons, permittivity and Born charges with their ground state (20 atoms, 36 k-points, further k-points of its own for the field's response): 48 s on 16 vCPUs (AMD EPYC).", "pydefect, finite-size charge corrections, 18 runs: 2 to 6 s each on 4 vCPUs (AMD EPYC), summing to 61 s.", "Its runs, timed or not, include those on the perfect crystal, and the semilocal search for the defect's structures."]}}